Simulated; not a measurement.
{"formula": "Li2Al2Si4O11(OH)2·H2O", "space_group": "P1", "property": "Bader charges", "method": {"name": "r²SCAN, with Bader's analysis of the density", "program": "our DFT code", "known_error": "In our tests on over 100 crystals, our DFT code's and VASP's mean charges of an element differed by 0.01 e in the median, and by about 0.3 e at most, in perchlorates, where our DFT code's match a calculation with all the electrons."}, "notes": ["Sites are numbered by element in the order of the structure's list, and are given only where an element's atoms differ by 0.05 e or more.", "A Bader charge is not an oxidation state: in a salt it's usually smaller, and in an alloy it also counts how the atoms share the space.", "Our own script averages the atoms' charges, and gives any maximum of the density on a bond between two like atoms of a non-metal or metalloid to those atoms.", "The remaining notes are on the crystal's structure and ground state.", "The gap in r²SCAN is typically 20 to 30% too narrow, by our tests."], "caution": "The crystal's structure or ground state is in some doubt; see the notes after the results.", "values": {"mean_charges_e": {"Li": 0.9, "Al": 2.58, "H": 0.62, "Si": 3.34, "O": -1.63}, "charges_of_unlike_sites_e": {"H1": 0.61, "H2": 0.64, "H3": 0.65, "H4": 0.56, "O1": -1.7, "O2": -1.41, "O3": -1.7, "O4": -1.7, "O5": -1.68, "O6": -1.66, "O7": -1.68, "O8": -1.27, "O9": -1.7, "O10": -1.7, "O11": -1.7, "O12": -1.66, "O13": -1.7, "O14": -1.53}, "mean_basin_volumes_Å3": {"Li": 3.1, "Al": 3.6, "H": 2.6, "Si": 2.7, "O": 17.9}}, "structure": {"cell": {"a": 4.95, "b": 7.528, "c": 8.412, "alpha": 68.09, "beta": 87.69, "gamma": 88.19}, "sites": [["Li", "1a", 0, 0, 0], ["Li", "1a", 0.4866, 0.2975, 0.4026], ["Al", "1a", 0.4751, 0.2279, 0.0877], ["Al", "1a", 0.9841, 0.2756, 0.5978], ["H", "1a", 0.424, 0.6695, 0.2647], ["H", "1a", 0.5353, 0.5509, 0.1611], ["H", "1a", 0.8354, 0.5676, 0.4058], ["H", "1a", 0.9736, 0.6668, 1.0294], ["Si", "1a", 0.3435, 0.6703, 0.8506], ["Si", "1a", 0.4865, 0.0888, 0.7949], ["Si", "1a", 0.8544, 0.6856, 0.6176], ["Si", "1a", 0.9752, 0.1019, 0.328], ["O", "1a", 0.1178, 0.2273, 0.4229], ["O", "1a", 0.128, 0.7487, 0.9969], ["O", "1a", 0.1698, 0.1017, 0.1686], ["O", "1a", 0.1743, 0.169, 0.778], ["O", "1a", 0.0659, 0.6293, 0.7659], ["O", "1a", 0.4508, 0.4759, 0.0049], ["O", "1a", 0.5154, 0.8693, 0.8142], ["O", "1a", 0.5615, 0.5739, 0.2693], ["O", "1a", 0.6231, 0.1145, 0.9569], ["O", "1a", 0.6483, 0.2143, 0.6196], ["O", "1a", 0.6821, 0.1917, 0.2615], ["O", "1a", 0.5493, 0.6373, 0.681], ["O", "1a", 0.9206, 0.8885, 0.4676], ["O", "1a", 0.9456, 0.5361, 0.5088]], "relaxed_in": "r²SCAN", "starting_structure": "a calculated one from the Materials Project"}, "ground_state": {"method": "r²SCAN", "program": "our DFT code", "energy_above_hull_meV_per_atom": 84, "magnetic_order": "none"}, "notes_on_the_results": {"notes": ["The remaining notes are on the crystal's structure and ground state.", "The crystal's relaxation moved far from the starting structure.", "Another structure of this formula, a measured one (COD 9005576) in space group P1 too but with its atoms arranged differently, lies 82 meV per atom below the crystal."]}, "run_times": {"this_property": ["Our DFT code, r²SCAN single point with Bader charges (26 atoms, 144 k-points): 22 s on 16 vCPUs (AMD EPYC)."]}}